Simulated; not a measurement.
{"property": "the formation energy and dipole of a step, from a vicinal face", "crystal": "hcp Ti", "terrace": "(0001)", "step": "the close-packed steps (A and B in turn)", "vicinal_face": "(01-19)", "PBEsol_sizes_ang": {"terraces' width": 11.3, "step's period": 2.9, "step's height": 2.3}, "series": ["The close-packed steps (A and B in turn) on Ti(0001), by the terraces' width", "The close-packed steps (A and B in turn) between (0001) terraces, on the (01-19) faces of hcp crystals, by the crystal"], "method": "Plane-wave PAW DFT in VASP 6.6.1, in r²SCAN+rVV10, PBEsol, RPBE and LDA, with the dataset Ti_pv (made for PBE), a cutoff of 400 eV and 0.3 eV of first-order Methfessel–Paxton smearing, from which the energies are extrapolated to none. In rVV10, b is 11.95. PBEsol relaxed the atoms, keeping their symmetry, until no force passed 0.004 eV/Å, with rough real-space projectors and 11 k-points in the whole zone. Each method's energy is a single point on that structure, stretched to the method's own bulk lattice, on 69 k-points in PBEsol and as dense a mesh in the others. Each slab's energy includes a small correction for the truncation of its Ewald sum. The runs have no spin. There is no spin–orbit, zero-point or thermal term. No reconstruction was tried, though some real faces and edges have one.", "definitions": "A vicinal face is a regular staircase of terraces and steps, each one layer high. The step's energy is the face's energy less that of its terraces, for each period or length of step, so it includes the steps' interaction at this spacing. The terraces' part is read from a straight line through the energies of relaxed flat slabs of 3 to 11 layers, whose single points have 1444 k-points, at as many Ti atoms for the area projected on the terrace. That fit, and the mean that gives the terrace's work function, weight the thicker slabs more. The crystal's two sorts of layer take turns, so the values are means over the two steps of a cell. The dipole is the fall in the work function from the flat terrace's, times the face's area for each period of step and the vacuum's permittivity, and is positive with its positive end outward. Each slab was cut from the bulk crystal with a centre of inversion, so that its two faces are alike, and no atom is held. Lengths are in Å, and atoms are listed from the outermost in. Neighbours are those within 3.41 Å as cut. An atom's move and the mean change in its distances to them are from the slab as cut. Its d centre is the mean energy of its filled d states, relative to the Fermi level.", "known_errors": "This method missed our check against 13 measured step energies, some of which are free energies at high temperature. r²SCAN+rVV10's median error was 17% (PBEsol 11%, LDA 14%, RPBE 41%), within our mark of 20%, but only 61% of clearly different pairs came in the right order, where we asked for 80%. Its eight values on Cu, Ag, Pt and Pb were all within 20%, and two on TiN(100) within 31%. On Nb(110) it was five times the measured value, whose surface probably held oxygen. Its dipoles were 28% under the measured one on Cu(111), and 76% under on Pt(111). In PBEsol tests, steps' energies on Cu(111), Cu(100), Ru(0001), Mo(110) and Ir(111) stayed within ±1.5% in slabs 16 to 24 Å thick. Al's were up to 17% higher at 18 Å than at 24 Å with a denser k-mesh and wider smearing, and their dipoles were up to 3.5 times as large, or of the other sign. From 24 to 36 Å, four of Al's then stayed within ±3%, though their dipoles still moved by 10 to 28%. One on Ir(110) varied by ±9% from 18 to 30 Å, one on Pb(100) by ±10% from 18 to 24 Å, and one on Pb(111) by ±13% from 18 to 36 Å. On wide terraces of Cu and Ag, a k-mesh 1.7 times as dense each way moved them by 1 to 3%. Relaxing in each method moved those on Cu, Ru, Mo and TiN(100) by at most 0.5%. None of 13 steps found a lower structure when shaken in a cell twice as long.", "step_energy_meV_per_period": {"r²SCAN+rVV10": 227, "PBEsol": 237, "RPBE": 201, "LDA": 250}, "step_energy_meV_per_ang": {"r²SCAN+rVV10": 77.6, "PBEsol": 81.8, "RPBE": 67.7, "LDA": 87.5}, "changes_in_PBEsol's_energy_per_period_in_numerical_checks": {"a slab about 13 Å thick in place of 18": "-12 meV (5%)", "a k-mesh about 1.25 times as coarse each way": "+0 meV (0%)", "the two flat slabs of the nearest thicknesses in place of the line through all": "+1 meV (0%)"}, "trial_with_spin": "In r²SCAN+rVV10, on the relaxation's k-mesh and begun with 1 μB on each transition-metal atom, the thinner slab kept up to 0.90 μB on an atom, and changed in energy by -250 meV for each period of step, with its terrace and all that lies beneath.", "vicinal_face's_surface_energy_J_per_m2": {"r²SCAN+rVV10": 2.463, "PBEsol": 2.235, "RPBE": 1.899, "LDA": 2.318}, "vicinal_face's_work_function_eV": {"r²SCAN+rVV10": 4.18, "PBEsol": 4.09, "RPBE": 3.86, "LDA": 4.25}, "step_dipole_debye_per_period": {"PBEsol": 0.382, "RPBE": 0.379, "LDA": 0.361}, "change_in_PBEsol's_dipole_on_the_thinner_slab": "+0.005 debye (1%)", "in_PBEsol": {"missing_neighbours_per_period_beyond_the_terraces'": 2.0, "estimate_from_the_terrace's_energy_and_square_roots_of_neighbour_counts_meV_per_period": 735, "fall_in_the_step's_energy_by_relaxation_meV_per_period": 59, "slab": {"face": "(01-19)", "atoms": {"Ti": 70}, "thickness_in_the_terrace's_layers": 7.8, "cell_ang": [[2.9, 0.0, 0.0], [1.45, 23.062, 0.0], [0.0, 0.0, 29.1]], "upper_face's_atoms_that_lack_neighbours": ["Ti at 2.90 1.92 22.82; 7 neighbours; moved by +0.00 +0.24 -0.27; bonds -2.6%; d centre -0.98 eV", "Ti at 1.45 12.76 22.81; 7 neighbours; moved by +0.00 -0.05 -0.19; bonds -3.3%; d centre -1.02 eV", "Ti at 2.90 22.55 22.47; 9 neighbours; moved by +0.00 +0.27 -0.11; bonds -0.7%; d centre -1.12 eV", "Ti at 2.90 10.44 22.44; 9 neighbours; moved by +0.00 +0.10 -0.06; bonds -1.3%; d centre -1.13 eV", "Ti at 1.45 19.91 22.03; 9 neighbours; moved by +0.00 +0.08 -0.05; bonds +0.1%; d centre -1.07 eV", "Ti at 1.45 7.82 21.93; 9 neighbours; moved by +0.00 -0.06 -0.07; bonds -0.3%; d centre -1.06 eV", "Ti at 2.90 17.36 21.58; 9 neighbours; moved by +0.00 +0.00 -0.01; bonds -0.3%; d centre -1.09 eV", "Ti at 2.90 5.31 21.51; 9 neighbours; moved by +0.00 -0.11 +0.01; bonds -0.5%; d centre -1.08 eV", "Ti at 1.45 14.85 21.02; 10 neighbours; moved by +0.00 -0.05 -0.07; bonds -1.2%; d centre -1.14 eV", "Ti at 1.45 2.92 20.83; 11 neighbours; moved by +0.00 -0.04 -0.17; bonds -2.1%; d centre -1.25 eV"]}}, "terrace's_surface_energy_J_per_m2": {"r²SCAN+rVV10": 2.404, "PBEsol": 2.164, "RPBE": 1.844, "LDA": 2.24}, "terrace's_work_function_eV": {"PBEsol": 4.52, "RPBE": 4.27, "LDA": 4.66}, "bulk_lattices_ang": {"r²SCAN+rVV10": {"a": 2.929, "c": 4.629}, "PBEsol": {"a": 2.9, "c": 4.59}, "RPBE": {"a": 2.965, "c": 4.694}, "LDA": {"a": 2.864, "c": 4.539}}, "doubts": ["Some of these results are doubtful; see the notes after them."], "notes_on_the_results": {"doubts": ["In r²SCAN+rVV10, spin lowers the thinner slab by 250 meV for each period of step, so that method's values, which are without spin, aren't of its lowest state. The other methods weren't tried with spin."]}, "run_times": ["r²SCAN+rVV10 fit of a bulk lattice, in VASP (2 atoms): 1,013 s on 16 vCPUs (AMD EPYC).", "PBEsol fit of a bulk lattice, in VASP (2 atoms): 333 s on 16 vCPUs (AMD EPYC).", "RPBE fit of a bulk lattice, in VASP (2 atoms): 161 s on 16 vCPUs (AMD EPYC).", "LDA fit of a bulk lattice, in VASP (2 atoms): 251 s on 16 vCPUs (AMD EPYC).", "PBEsol relaxation of a slab, in VASP, 2 runs (50 to 70 atoms): 1,377 to 3,927 s each on 32 vCPUs (AMD EPYC).", "r²SCAN+rVV10 single point of a slab, in VASP, 3 runs (50 to 70 atoms): 460 to 7,844 s each on 32 vCPUs (AMD EPYC).", "PBEsol relaxation of a slab, in VASP, 9 runs (3 to 11 atoms): 34 to 624 s each on 16 vCPUs (AMD EPYC, Intel Xeon).", "r²SCAN+rVV10 single point of a slab, in VASP, 9 runs (3 to 11 atoms): 139 to 1,280 s each on 16 vCPUs (AMD EPYC, Intel Xeon).", "PBEsol single point of a slab, in VASP, 3 runs (50 to 70 atoms): 2,122 to 4,340 s each on 32 vCPUs (AMD EPYC, Intel Xeon).", "PBEsol single point of a slab, in VASP, 9 runs (3 to 11 atoms): 32 to 326 s each on 16 vCPUs (AMD EPYC).", "RPBE single point of a slab, in VASP (70 atoms): 5,071 s on 32 vCPUs (AMD EPYC).", "RPBE single point of a slab, in VASP, 9 runs (3 to 11 atoms): 46 to 344 s each on 16 vCPUs (AMD EPYC, Intel Xeon).", "LDA single point of a slab, in VASP (70 atoms): 5,760 s on 32 vCPUs (AMD EPYC).", "LDA single point of a slab, in VASP, 9 runs (3 to 11 atoms): 37 to 457 s each on 16 vCPUs (AMD EPYC)."]}